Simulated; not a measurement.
{"formula": "GaSe2", "space_group": "P-1", "property": "electric field gradients and quadrupole couplings", "method": {"name": "r²SCAN+rVV10", "program": "dft", "known_error": "In our tests on 74 crystals, 83 quadrupole couplings of various elements lay typically 10% from the measured ones, and within 25% four times in five, though small ones can be far off."}, "notes": ["The gradients are for atoms at rest. Vzz is the tensor's principal value of largest size. A coupling is the size of eQVzz/h, for the isotope's tabulated quadrupole moment Q (Stone, IAEA, INDC(NDS)-0833, 2021). A site's number counts its element's sites in the structure's order."], "caution": "The crystal's structure or ground state is in some doubt; see the notes after the results.", "values": {"sites": {"Ga": {"Vzz_1e21_V_per_m2": -6.37, "asymmetry": 0.41, "Vzz_axis": "towards a neighbouring Se", "isotope": "69Ga", "quadrupole_coupling_size_MHz": 26.3, "highest_NQR_line_MHz": 13.5}, "Se1": {"Vzz_1e21_V_per_m2": -56.9, "asymmetry": 0.75}, "Se2": {"Vzz_1e21_V_per_m2": -8.28, "asymmetry": 0.59}}}, "structure": {"cell": {"a": 3.851, "b": 5.271, "c": 7.83, "alpha": 100.43, "beta": 96.9, "gamma": 96.34}, "sites": [["Ga", "2i", 0.2134, 0.5027, 0.3329], ["Se", "2i", 0.1622, 0.6969, 0.0879], ["Se", "2i", 0.3184, 0.779, 0.6308]], "relaxed_in": "r²SCAN+rVV10", "starting_structure": "a calculated one from the Alexandria database"}, "ground_state": {"method": "r²SCAN+rVV10", "program": "dft", "energy_above_hull_meV_per_atom": 89, "magnetic_order": "none"}, "notes_on_the_results": {"notes": ["By Löwdin's projections, Ga's p orbital along the axis of Vzz holds 0.60 electrons, and the two across it 0.54 each on average. These counts move charge from anions to cations, so they compare only between sites with like neighbours, and to about 0.03 electron. In our tests an imbalance of under 0.2 electron followed the gradient poorly.", "The remaining notes are on the crystal's structure and ground state.", "At its size, the gap in r²SCAN+rVV10 is typically 20 to 40% too narrow, by our tests, and can be under half the real one."]}, "run_times": {"this_property": ["r²SCAN+rVV10 single point with electric field gradients (6 atoms, 240 k-points): 6 s on 16 vCPUs (AMD EPYC).", "r²SCAN+rVV10 single point (6 atoms, 240 k-points): 8 s on 16 vCPUs (AMD EPYC).", "Together these used 3.7 vCPU-minutes."]}}